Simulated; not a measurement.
{"formula": "Ag3Sc3ZrTe8", "space_group": "R-3m", "property": "relaxed structure and formation energy", "method": {"name": "r²SCAN+rVV10", "program": "dft"}, "notes": ["A learned potential took the relaxation's first steps, and DFT finished it. No distortion of lower symmetry was looked for, except any that an order of spins or orbitals brings, so the crystal may be unstable against one.", "The values with spin–orbit coupling rest on a further run, with no atom moved. All the others leave it out. The states at the Fermi level that it has with the coupling are averaged over about 0.1 eV.", "The hull is built from a list of measured and predicted phases of these elements, in the same method. Most of those were relaxed by a learned potential and then loosely by DFT, which in a few left the potential's cell as it was.", "In our tests the cohesive energies of 22 transition metals missed by 0.4 eV per atom on average, and a compound carries its elements' errors in proportion.", "A label such as Te1 counts that element's sites, in the structure's order.", "Our list of phases has no other structure of this formula, so none was compared.", "r²SCAN+rVV10 puts Cu's and Ag's filled d levels too high, so such a compound's gap is typically 0.6 to 1.1 eV too narrow, and can close.", "With spin–orbit coupling a gap in r²SCAN+rVV10 is usually too narrow, so it needn't be nearer the real one than the gap without."], "caution": "Some of these results are doubtful; see the notes after them.", "structure": {"cell": {"a": 8.294, "c": 21.056}, "sites": [["Ag", "9d", 0.5, 0, 0.5], ["Sc", "9e", 0.5, 0, 0], ["Zr", "3a", 0, 0, 0], ["Te", "6c", 0, 0, 0.2524], ["Te", "18h", 0.1662, 0.8338, 0.5863]], "relaxed_in": "r²SCAN+rVV10", "before_relaxation": {"source": "a calculated one from the Alexandria database", "space_group": "R-3m", "cell": {"a": 8.321, "c": 21.445}, "sites": [["Ag", "9d", 0.5, 0, 0.5], ["Sc", "9e", 0.5, 0, 0], ["Zr", "3a", 0, 0, 0], ["Te", "6c", 0, 0, 0.2527], ["Te", "18h", 0.1665, 0.8335, 0.5871]]}}, "values": {"formation_energy_eV_per_atom": -0.893, "energy_above_hull_meV_per_atom": 64, "cohesive_energy_eV_per_atom": 4.1, "band_gap_eV": 0.23, "gap_is_direct": false, "least_direct_gap_eV": 0.5, "density_g_per_cm3": 6.24, "volume_Å3_per_atom": 27.87, "magnetic_order": "none", "formation_energy_with_spin_orbit_eV_per_atom": -0.884, "band_gap_with_spin_orbit_eV": 0.0, "states_at_fermi_level_with_spin_orbit_per_eV_per_atom": 0.02, "dimensions_of_bonding": 3, "is_polar": false, "nearest_neighbours_Å": {"Sc–Te": 2.93, "Zr–Te": 2.94, "Ag–Te": 3.0}, "neighbours": {"Ag": "6 Te (2 at 3.00 and 4 at 3.01 Å) [AgTe₆ octahedron]", "Sc": "6 Te (4 at 2.93 and 2 at 2.94 Å) [ScTe₆ octahedron]", "Zr": "6 Te at 2.94 Å [ZrTe₆ octahedron]", "Te1": "3 Sc at 2.94 Å and 3 Ag at 3.00 Å", "Te2": "2 Sc at 2.93 Å, 1 Zr at 2.94 Å and 2 Ag at 3.01 Å"}, "lowest_mixture_of_other_formulas": [{"formula": "Sc2Te3", "space_group": "Fddd", "share_of_atoms": 0.5, "formation_energy_eV_per_atom": -1.442, "structure_is_from": "the Materials Project"}, {"formula": "Ag2Te", "space_group": "P2_1/c", "share_of_atoms": 0.3, "formation_energy_eV_per_atom": -0.081, "structure_is_from": "the Materials Project"}, {"formula": "ZrTe2", "space_group": "P-3m1", "share_of_atoms": 0.2, "formation_energy_eV_per_atom": -1.057, "structure_is_from": "the Materials Project"}], "energy_above_that_mixture_meV_per_atom": 64}, "notes_on_the_results": {"notes": ["With a gap as narrow as this crystal's, r²SCAN+rVV10 can put the wrong valley lowest, as it does in Ge.", "Through its 6 Te, Ag shares edges with 4 Ag, 4 Sc and 2 Zr, and corners with 6 Sc. Through its 6 Te, Sc shares edges with 4 Ag, 4 Sc and 2 Zr, and corners with 6 Ag. Through its 6 Te, Zr shares edges with 6 Ag and 6 Sc.", "The formation energy is relative to fcc Ag, hcp Sc (ferromagnetic in r²SCAN+rVV10, unlike the real metal; the moments lower that metal by about 40 meV per Sc atom), ω-Zr (lower in r²SCAN+rVV10 than its usual form) and trigonal Te.", "No lower state came from starting with parallel or opposed spins.", "The band gap is indirect, from the zone-boundary point k = (0, 0, 1.5) to Γ. The least direct gap lies at the zone-boundary point k = (0, 0, 1.5). Here k is in the reciprocal axes of the conventional cell.", "With spin–orbit coupling it has no gap, as the valence and conduction bands overlap by at least 0.03 eV."], "on_the_method": {"known_error": "On compounds with a large volume per atom in our tests, it missed measured formation enthalpies by 0.06 eV per atom and volumes by 1.7% on average. Its competing phases and elements may have used any of our builds. Put on one zero, their energies agreed within 0.13 meV per atom in nine of ten, but about one magnetic run in fifty ended in another state."}}, "run_times": {"relaxation_and_ground_state": ["The learned potential PET-MAD, first guess at the structure, which DFT may not use (15 atoms): 12 s on 4 vCPUs (AMD EPYC).", "r²SCAN+rVV10 single point, 9 runs (15 atoms): from 9 s (3×3×3 k-mesh) to 36 s (128 k-points) on 4 vCPUs (Intel Xeon), summing to 3.1 min.", "r²SCAN+rVV10 single point, 3 runs (30 atoms, spin-polarised, light settings): from 12 s (32 k-points) to 28 s (25 k-points) on 16 vCPUs, summing to 55 s.", "r²SCAN+rVV10 relaxation (15 atoms, 4×4×4 k-mesh, 6 steps): 8 s on 16 vCPUs (AMD EPYC).", "r²SCAN+rVV10 single point with band energies, 2 runs (15 atoms, 4×4×4 k-mesh): 4 s (bands at 14 k-points) and 8 s (bands at 60 k-points) on 16 vCPUs (AMD EPYC).", "r²SCAN+rVV10+SOC single point with band energies (15 atoms, 3×3×3 k-mesh, bands at 7 k-points): 8 s on 16 vCPUs (AMD EPYC).", "r²SCAN+rVV10+SOC single point with density of states (15 atoms, 4×4×4 k-mesh, 8×8×8 k-mesh for the density of states): 24 s on 16 vCPUs (AMD EPYC).", "Together these used 42 vCPU-minutes."]}}